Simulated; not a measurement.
{"formula": "Hf2WAu", "space_group": "P4/mmm", "property": "plasma frequency and Fermi velocity", "method": {"name": "r²SCAN", "program": "The DFT code and BoltzTraP2 26.3.1", "known_error": "In our tests on 28 metals, its plasma frequencies missed the measured ones by 13% in the median and were mostly too high, most of all in the magnets Fe and FeSn, at 1.7 and 2.6 times the measured."}, "notes": ["BoltzTraP2 interpolated the bands from 252 irreducible k-points. The sums over the Fermi surface are at 300 K, without spin–orbit coupling. The plasma frequency is Drude's, unscreened. All electrons are taken to have one mean free path λ, which isn't calculated. Correlations that make electrons heavier are left out."], "values": {"plasma_frequency_eV": 4.94, "rms_fermi_velocity_1e5_m_per_s": 4.93, "resistivity_times_mean_free_path_1e-16_ohm_m2": 10.4, "lowest_plasma_frequency_eV": 4.61, "highest_plasma_frequency_eV": 5.09, "resistivity_times_mean_free_path_along_best_axis_1e-16_ohm_m2": 10.0, "resistivity_times_mean_free_path_along_worst_axis_1e-16_ohm_m2": 11.2}, "structure": {"cell": {"a": 3.373, "c": 6.615}, "sites": [["Hf", "2g", 0, 0, 0.2361], ["W", "1c", 0.5, 0.5, 0], ["Au", "1d", 0.5, 0.5, 0.5]], "relaxed_in": "r²SCAN", "starting_structure": "a calculated one from the Alexandria database"}, "ground_state": {"method": "r²SCAN", "program": "dft", "energy_above_hull_meV_per_atom": 103, "magnetic_order": "none"}, "notes_on_the_results": {"notes": ["The plasma frequency is 5.09 eV in the ab plane and 4.61 along c, with a root mean square of 4.94. On their own k-mesh, these sums have 0.72 states per eV and atom at the Fermi level.", "The resistivity times λ is 10.0 × 10⁻¹⁶ Ω m² in the ab plane and 11.2 along c, with a harmonic mean of 10.4."]}, "run_times": {"this_property": ["r²SCAN single point with band energies, 3 runs (4 atoms, 576 k-points): from 10 s (bands at 105 k-points) to 23 s (bands at 320 k-points) on 4 vCPUs (Intel Xeon), summing to 48 s.", "BoltzTraP2, band interpolation and Boltzmann transport, 2 runs (4 atoms, 5 bands): 6 s (252 irreducible k-points) and 7 s (105 irreducible k-points) on 4 vCPUs (AMD EPYC).", "Together these used 4.1 vCPU-minutes."]}}